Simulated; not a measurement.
{"formula": "TlCmTe2", "space_group": "R-3m", "property": "band gap", "method": {"name": "HSE06, without phonons or spin–orbit coupling, but for the values that name the coupling", "program": "dft", "known_error": "We have no test on such magnets, and in our tests on four magnetic dioxides of actinides HSE06 missed the measured gap by 0.3 eV on average."}, "notes": ["Whether the gap is direct is judged in the zone of the magnetic cell, which is twice as large as the crystal's primitive cell and folds its bands.", "That is with the moments along c, and is only an estimate, since a magnet's band edges may be other states in the two methods.", "The remaining notes are on the crystal's structure and ground state.", "Nearly all the compounds of Cm from which the hull is built are copies of like elements' compounds, so a missing competing phase is likelier than usual.", "r²SCAN+rVV10 can choose the wrong magnetic order, or give one to a crystal that really has none."], "structure": {"cell": {"a": 4.483, "c": 24.256}, "sites": [["Tl", "3a", 0, 0, 0], ["Cm", "3b", 0, 0, 0.5], ["Te", "6c", 0, 0, 0.2397]], "relaxed_in": "r²SCAN+rVV10", "starting_structure": "a guess, made by putting other elements into another crystal's structure, with its cell estimated from like compounds, by learned potentials and a fit to DFT's volumes"}, "values": {"band_gap_eV": 1.1, "gap_type": "direct", "least_direct_gap_eV": 1.1, "band_gap_with_spin_orbit_eV": 0.93}, "ground_state": {"method": "r²SCAN+rVV10", "program": "dft", "energy_above_hull_meV_per_atom": 0, "band_gap_eV": 0.93, "band_gap_with_spin_orbit_eV": 0.76, "magnetic_order": "antiferromagnetic"}, "notes_on_the_results": {"notes": ["The gap with spin–orbit coupling is HSE06's, less the 0.17 eV that the coupling takes from the gap in r²SCAN+rVV10 on this structure.", "The coupling changes the ground state's gap by at most a third, and on average narrows its direct gaps by under a third of the least one, so the bands are taken not to be inverted by it."]}, "run_times": {"this_property": ["HSE06 single point with band energies, 2 runs (8 atoms, 30 k-points, bands at 7 k-points, spin-polarised): 2.9 to 8.1 min each on 16 vCPUs.", "PBEsol+U single point, 2 runs (8 atoms, 12 k-points, spin-polarised): 6 to 7 s each on 4 vCPUs (Intel Xeon).", "PBEsol+U search for the lowest filling of the orbitals (8 atoms, 12 k-points, spin-polarised, light settings): 5 s on 4 vCPUs (Intel Xeon).", "Together these used 2.9 vCPU-hours."]}}